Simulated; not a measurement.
{"formula": "PdP2", "space_group": "C2/c", "property": "barrier to an atom's migration", "of": {"atom": "P", "mechanism": "interstitial", "path": "the easiest"}, "method": {"name": "r²SCAN in a supercell, on paths from nudged elastic bands in the learned potential PET-MAD", "program": "Our DFT code, with UPET 0.3.1 and ASE 3.30 for the paths", "known_error": "For insulators' own interstitials we have compared only four barriers with measurements, and plain r²SCAN was 0.2 to 0.4 eV too low for F in three fluorites, and 0.06 for Ag in AgBr."}, "notes": ["The barrier is the least energy, above the lowest form of one isolated interstitial, at which the hops that were found join into an endless path. The energy to make the interstitial, its binding to other defects, and zero-point motion are left out.", "The supercell has 48 atoms and repeats every 9.1 Å, with the crystal's lattice held. The supercell is neutral, but its interstitial may pass charge to the crystal's bands, and a real one may be charged.", "The potential's own figures, the hops' lengths and the size corrections come from structures that the learned potential PET-MAD relaxed and DFT didn't. The potential was trained on r²SCAN.", "Each energy has its own size correction, for the strain between the defect and its periodic copies, which the potential finds in a cell of 288 atoms.", "For such a defect a potential can be much farther from DFT than for a simple ion in a salt.", "The search follows a limited number of forms and hops, and can miss a lower path.", "Fixed settings of the search for hops, unless a run says otherwise: BFGS relaxes the defect's forms to 0.015 eV/Å or for 150 steps, whichever comes first. Each hop is first relaxed halfway along, in up to 5 of the roomiest ways past the atoms in between. Only hops that may bear on a barrier, and a few more, get a band, by one of those ways. Another way gets one only if its middle lies below that band's top, so a lower way can be missed. A band starts with 5 to 9 images between its ends, and has springs of 1 eV/Å² and the improved tangent. FIRE moves it to 0.3 eV/Å or for 25 steps, and then, with its top image climbing and looser limits for the others, to 0.04 eV/Å or for 80 steps. A band that passes a resting place is split there. A top image that hasn't settled is then moved on its own, by BFGS. A hop is given up if its ends relax to other places, if over 0.12 eV/Å is left on its top image, or if an atom jumps over 2.2 Å between images. In a larger cell BFGS relaxes each form and saddle to 0.01 eV/Å or for 110 steps, with a saddle kept from moving along its unstable mode, or along its band if none is found. It counts as lost there if its fastest atom's distance to one of its 4 nearest neighbours changes by over 0.3 Å. Any band still running 120 minutes into the search is stopped, and so is any relaxation at 180 minutes.", "Fixed settings of the denser bands in PET-MAD: up to 12 hops that still have no saddle, and may decide the easiest path or the barrier that was asked for, get such bands from two starts, and keep the lower. Those have 7 to 35 images between their ends, whatever number the run has set, and springs of 5 eV/Å². FIRE moves them whole for up to 250 steps, and only then do their top images climb, by BFGS. They are given up 220 minutes into the search, and in this potential the search's other two limits on time are 180 minutes longer than usual.", "Fixed settings of DFT's correction of a hop: it takes up to 10 quasi-Newton steps, which start from the potential's force constants and move no atom over 0.2 Å. They end once the next is predicted to change the energy by under 0.02 eV, or 0.06 after the last that is allowed, and that change is added. A saddle whose first forces reach 0.15 eV/Å (rms) is also tested by a step off it, if any step is left."], "structure": {"cell": {"a": 6.894, "b": 5.864, "c": 5.887, "beta": 121.67}, "sites": [["Pd", "4c", 0.25, 0.25, 0], ["P", "8f", 0.1862, 0.1241, 0.334]], "relaxed_in": "r²SCAN", "starting_structure": "a calculated one from the Materials Project"}, "values": {"barrier_eV": 0.97, "path_crosses_the_crystal": "along a", "hops_calculated_in_DFT": [{"between": "form C and form C", "length_Å": 1.58, "direction": "in the ac plane", "saddle_above_the_lowest_form_eV": 0.83}, {"between": "form B and form C", "atoms_move_by_Å": [1.5, 1.33], "saddle_above_the_lowest_form_eV": 0.97}, {"between": "form C and form C", "length_Å": 1.7, "saddle_above_the_lowest_form_eV": 1.04}], "neighbours_of_the_atom_that_moves_farthest": {"at_the_limiting_saddle": "1 Pd at 2.43 Å and 3 P at 2.14 to 2.21 Å", "nearest_other_atom_there": "P at 2.88 Å", "nearest_Pd_there_had_they_not_moved": "2.36 Å"}, "size_correction_in_the_barrier_eV": 0.05, "by_the_learned_potential_alone": {"barrier_eV": 0.87, "energies_along_the_limiting_hop_without_size_correction_eV": [0.37, 0.53, 0.82, 0.8, 0.74, 0.62, 0.54], "limiting_hop_bows_by_Å": 0.2}}, "ground_state": {"method": "r²SCAN", "program": "our DFT code", "energy_above_hull_meV_per_atom": 0, "magnetic_order": "none"}, "repeats": [{"of": "a search for hops corrected by DFT", "report": ["Barrier for interstitial P in a neutral cell, with the same supercell, interstitial and saddle calculated again in VASP: 0.97 eV. The barrier includes the same +0.05 eV for the cell's size, from structures that the potential relaxed and DFT didn't.", "Only the lowest interstitial and the limiting saddle were repeated. The hops, and any correction for the cell's size, come from structures that the potential relaxed and DFT didn't."]}], "notes_on_the_results": {"notes": ["As the potential relaxes it, without DFT, the interstitial can rest in several forms. The lowest turned up only along one of the paths, and is at (0.18, 0.66, 0.39), with 2 Pd at 2.23 to 2.59 Å and 2 P at 2.18 to 2.21 Å (1 atom of Pd has moved 1.5 Å). Form A, which is 0.33 eV higher, is a pair of P atoms 2.12 Å apart, in place of one on a site of P. Form B, which is 0.33 eV higher, is a pair of P atoms 2.14 Å apart, in place of one on a site of P. Form C, which is 0.57 eV higher, is at (0.06, 0.51, 0.17), with 3 Pd at 2.33 to 2.52 Å and 2 P at 2.16 to 2.41 Å. Form D, which is 0.51 eV higher, is at (0.16, 0.23, 0.83), with 2 Pd at 2.16 to 2.40 Å and 2 P at 2.15 to 2.20 Å (1 atom of Pd has moved 1.4 Å).", "The path also needs 1 other kind of hop, with a lower saddle, which this calculation left to the potential.", "With the interstitial at rest the supercell has a filled level that is no lower than the bottom of the crystal's conduction band, so the interstitial itself is probably charged.", "The supercell's net moment is 0.0 μB with the interstitial at rest, and 0.8 at the saddle. Each was started from one pattern of spins, and other states of the spins or orbitals, which weren't searched, could shift the barrier.", "On the potential's interstitial and saddle, r²SCAN found forces of 0.17 eV/Å (rms). Relaxing them in r²SCAN moved atoms by up to 0.11 Å. That took 1 step for the interstitial and 3 steps for the saddle.", "Of 26 candidate hops, the potential has a finished band for 19. The search dropped 4 of the 26 beforehand, for lying over about 5 eV halfway or for sliding to another resting place. With no correction for the cell's size, it has the limiting hop's top at 0.82 eV. The lowest hops that this calculation left to the potential are one from form B to form B, in which 2 atoms move together, by 0.79 and 0.79 Å, with its top at 0.40 eV; one from form A to form A, in which 3 atoms move together, by 1.20, 1.15 and 1.15 Å, at 0.71 eV; one from form A to form B, of 1.70 Å, at 1.02 eV. Those with no finished band include one from form A to form C, in which 2 atoms move, by 2.20 and 1.08 Å, whose roughly relaxed middle lies at 1.03 eV.", "No barrier is given for all three directions, since DFT didn't settle the saddle in 10 steps from the learned potential's structure.", "In the supercell the potential has 0.82 eV for the saddle that limits its own easiest path, and on the same structures, with no atom moved, a second potential, PET-OMat, has 0.61 eV.", "The remaining notes are on the crystal's structure and ground state.", "At its size, the gap in r²SCAN is typically 20 to 40% too narrow, by our tests, and can be under half the real one."]}, "run_times": {"this_property": ["The learned potential PET-MAD, relaxations and nudged elastic bands for an interstitial's hops, then single points of the smaller cell in PET-OMat (49 atoms, at least 19 paths, minima and saddles relaxed again with 289 atoms): 2.0 h on 16 vCPUs (AMD EPYC).", "The learned potential PET-MAD, finite-difference Hessian to precondition DFT's steps, 4 runs (49 atoms): 31 to 39 s each on 4 vCPUs (AMD EPYC), summing to 2.4 min.", "Our DFT code, r²SCAN single point, 11 runs (49 atoms, 9 k-points, spin-polarised): 20 to 36 s each on 16 vCPUs (AMD EPYC), summing to 4.9 min.", "Together these used 34 vCPU-hours."]}}